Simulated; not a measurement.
{"material": "amorphous SiO₂/largely crystalline HfO₂ with an oxide layer of 50% C and 50% Ca", "family": "dipole layers between amorphous silica and largely crystalline hafnia", "design": {"dopant": "C", "codopant": "Ca", "share": 50}, "added_cations_1e14_per_cm2": {"C": 3.63, "Ca": 3.63}, "method": "Learned potentials made this structure. NEP89 quenched the two films, and PET-MAD relaxed them, and then, with every mass set to 25 u, melted the middle of the stack at 5000 K, held it at 3200 K for 4.5 ps, cooled it to 1400 K in 9 ps and then to 100 K, and relaxed it. r²SCAN at 500 eV (PAW, Γ point, dipole correction) then relaxed it for up to 12 steps, towards 0.12 eV/Å. Atoms tagged 0 stayed where the potentials put them, and those tagged 2 moved as one body. The undoped stacks' and crystalline oxides' values were calculated beforehand in the DFT code, with the same PAW files. A threshold shift is the vacuum step of a blank, which is the same stack with a layer of HfO₂, less this stack's. In trials with C alone, no chain of bonds joined the silica to the hafnia in 12 of 16 cells. The shift of such a cell is that of two separate faces with the oxide between them, and not of a bonded gate stack. About half of the carbon was free CO₂.", "check_against_measurements": "This method missed its check: for six elements, differences between mean shifts were 0.32 V off, where 0.25 was allowed and predicting no change gives 0.44. That supports a large change's direction, and not its size. The other quantities are unchecked. No measured shift was compared for C. No measured shift was compared for Ca.", "limits": "There is no silicon channel, gate metal or fixed charge, and the layer was put at the interface by hand. The potentials have no explicit long-range electrostatics. PET-MAD's energies favour large dipoles more than r²SCAN's do, so it probably exaggerates differences between layers. The slab's free faces can set its gap. The melt's height is fixed by an assumed volume for each oxide, which the added thickness mostly repeats.", "note": "This is one small glass. Its step scatters from glass to glass by 0.6 to 1.2 V, depending on the layer, so only the mean of many is a prediction. A state's shares are as the DFT code divides it among the atoms, and another division would give other shares.", "zero_of_the_shifts": "The blank only adds HfO₂ to HfO₂, which should shift nothing, yet its vacuum step lies 0.26 ± 0.05 V from that of the stack with no layer, for an unknown cause. So the zero of these shifts is unsure by about that much, and those from the blank were mostly more negative than the measured ones.", "threshold_shift_of_all_cells_V": {"mean": -0.777, "standard_error": 0.092, "cells": 124, "mean_from_the_stack_with_no_layer": -0.517}, "r2SCAN": {"vacuum_step_hafnia_less_silica_eV": -2.703, "slab_gap_eV": 3.154, "highest_filled_state_shares": {"O": 0.95, "Si": 0.04, "Hf": 0.0, "C": 0.0, "Ca": 0.0}, "lowest_empty_state_shares": {"O": 0.4, "Si": 0.0, "Hf": 0.6, "C": 0.0, "Ca": 0.0}, "threshold_shift_V": 1.955, "largest_force_left_eV_per_angstrom": 0.904, "dopants": {"C": {"effective_coordination_number": 2.46, "oxygen_bond_angstrom": 1.224, "share_of_its_oxygens_on_Si": 0.0, "share_of_its_oxygens_on_Hf": 0.3}, "Ca": {"effective_coordination_number": 4.18, "oxygen_bond_angstrom": 2.31, "share_of_its_oxygens_on_Si": 0.22, "share_of_its_oxygens_on_Hf": 0.61}}, "Si_O_Si_bridges": 48, "oxygens_on_one_Si": 1, "O_O_bonds": 0}, "structure_from_the_learned_potentials": {"cell_angstrom": [10.5, 10.5, 29.0], "elements": "O Si Si O Si Si O O O O O O O O Si Si O Si O O Si O Si O O O O O O O O O Si Si Si Si O Si O O O O O O O O O Si Si Si O O Si O Si Si Si O O Si O Si O O O O O O O O Si O O O O Hf O Hf Hf O O Hf O O Hf O O O O O O O O O Hf O O O O Hf Hf O Hf Hf Hf O O Hf O Hf O O Hf Hf Hf O Hf O Hf Hf O Hf O O O O O O O O O O O O Hf O O Hf O O Hf Hf O O O C Ca O O O O O O Ca O C O O Ca C O Ca O C", "tags": "00111101010010011110101010000111100000111001111110000100010111100000100121211221211121122222111212121221122221222221121211111112212111122221121211111111111111111111", "positions_angstrom": [[3.792, 8.636, 7.466], [7.759, 6.128, 5.733], [9.954, 0.958, 9.168], [5.452, 9.454, 12.066], [10.462, 8.721, 8.705], [1.874, 9.761, 10.729], [2.529, 9.743, 5.537], [4.067, 5.239, 9.663], [0.84, 8.974, 7.34], [9.642, 7.331, 8.78], [9.82, 1.981, 7.869], [0.315, 0.647, 5.849], [0.953, 8.657, 9.96], [5.934, 2.507, 5.443], [5.158, 8.145, 8.207], [5.888, 0.478, 11.633], [8.086, 3.392, 11.699], [3.168, 1.158, 8.927], [4.723, 1.539, 12.104], [5.305, 6.587, 7.825], [1.01, 1.173, 12.917], [7.894, 6.068, 7.344], [4.786, 5.323, 11.127], [7.062, 10.428, 5.397], [6.553, 3.044, 9.494], [6.581, 5.103, 5.285], [7.075, 1.338, 7.595], [5.059, 8.904, 5.16], [7.426, 7.683, 5.324], [5.104, 8.295, 9.788], [2.933, 8.624, 11.475], [6.167, 0.541, 10.052], [7.452, 4.101, 10.358], [0.003, 4.905, 5.872], [1.467, 10.311, 6.622], [2.9, 5.617, 5.666], [6.392, 8.9, 7.465], [5.436, 4.038, 5.75], [4.086, 4.084, 11.941], [4.658, 6.775, 11.855], [8.833, 1.478, 10.224], [0.161, 3.307, 5.719], [8.515, 2.015, 5.546], [6.385, 5.169, 10.934], [1.275, 10.283, 12.159], [0.864, 0.764, 9.909], [3.278, 2.435, 9.986], [8.602, 1.841, 11.768], [6.094, 1.614, 8.834], [7.073, 1.446, 5.976], [10.377, 5.223, 7.471], [4.625, 1.343, 8.174], [3.629, 8.592, 5.83], [8.616, 4.898, 9.526], [6.535, 8.962, 5.826], [9.963, 1.967, 6.249], [4.356, 5.309, 8.09], [2.138, 2.284, 12.39], [9.2, 5.596, 5.151], [3.517, 2.57, 11.593], [3.183, 10.386, 9.912], [4.474, 8.322, 11.295], [9.426, 9.967, 8.721], [1.372, 5.433, 5.198], [4.016, 4.548, 5.079], [2.956, 5.472, 7.292], [5.168, 4.098, 7.366], [2.117, 0.875, 7.695], [9.945, 1.685, 12.64], [3.246, 7.139, 5.258], [9.157, 5.873, 8.324], [7.319, 0.932, 12.372], [4.299, 7.476, 23.921], [0.684, 6.386, 19.915], [0.802, 10.29, 23.876], [6.042, 10.447, 19.695], [4.932, 7.116, 16.419], [0.801, 3.67, 22.386], [4.302, 8.922, 22.399], [9.412, 4.089, 18.182], [6.053, 5.085, 21.905], [2.625, 5.504, 19.841], [5.972, 5.314, 15.68], [2.638, 7.539, 19.58], [4.3, 3.67, 22.388], [7.812, 2.637, 16.529], [7.605, 6.429, 19.638], [6.053, 10.335, 21.914], [0.8, 5.036, 23.861], [7.799, 10.29, 23.876], [7.803, 5.037, 23.861], [2.551, 5.084, 21.905], [7.836, 3.913, 20.251], [1.994, 4.25, 14.922], [2.716, 10.455, 19.786], [7.798, 2.232, 23.917], [9.606, 6.755, 18.084], [7.798, 7.477, 23.92], [0.883, 3.01, 16.403], [6.05, 6.332, 23.491], [4.054, 8.023, 18.205], [4.299, 2.23, 23.919], [0.801, 8.924, 22.402], [0.775, 3.033, 18.419], [7.82, 2.568, 18.496], [2.552, 2.556, 22.104], [9.551, 7.809, 22.11], [7.801, 8.923, 22.4], [9.55, 10.336, 21.92], [6.047, 5.099, 19.851], [6.05, 7.809, 22.108], [2.55, 10.336, 21.917], [9.55, 6.331, 23.491], [9.549, 1.089, 23.5], [2.55, 6.332, 23.491], [0.82, 9.495, 20.112], [9.444, 5.367, 19.722], [0.801, 2.232, 23.916], [9.443, 10.455, 19.796], [6.05, 1.085, 23.498], [4.367, 1.183, 19.967], [7.918, 7.976, 18.371], [9.517, 9.246, 18.169], [4.36, 9.187, 20.169], [0.774, 3.935, 20.224], [2.241, 7.06, 17.213], [2.222, 1.629, 18.693], [9.55, 2.557, 22.106], [4.305, 10.288, 23.873], [6.045, 8.921, 18.231], [4.302, 5.036, 23.862], [4.616, 6.238, 19.058], [2.742, 9.607, 17.941], [7.74, 1.099, 19.971], [0.888, 7.834, 18.471], [9.552, 5.084, 21.904], [6.049, 2.557, 22.105], [7.8, 3.671, 22.387], [2.551, 7.81, 22.109], [4.254, 4.003, 20.296], [4.292, 2.635, 18.519], [2.551, 1.087, 23.499], [7.83, 9.087, 20.183], [0.801, 7.476, 23.92], [6.048, 3.813, 18.352], [0.882, 3.928, 15.393], [8.386, 4.713, 16.032], [2.636, 4.238, 18.247], [4.104, 2.388, 16.57], [7.14, 9.985, 15.041], [6.059, 1.273, 18.112], [9.877, 1.586, 18.726], [7.181, 6.888, 16.651], [6.09, 1.561, 15.842], [1.035, 3.696, 9.372], [6.02, 6.439, 16.241], [10.286, 4.421, 15.055], [1.138, 5.518, 10.796], [3.46, 5.162, 16.222], [1.096, 4.605, 10.082], [1.191, 0.925, 14.471], [2.267, 1.067, 16.202], [8.279, 8.604, 13.572], [7.71, 9.308, 14.275]]}, "structure_after_r2SCAN": {"cell_angstrom": [10.5, 10.5, 29.0], "elements": "O Si Si O Si Si O O O O O O O O Si Si O Si O O Si O Si O O O O O O O O O Si Si Si Si O Si O O O O O O O O O Si Si Si O O Si O Si Si Si O O Si O Si O O O O O O O O Si O O O O Hf O Hf Hf O O Hf O O Hf O O O O O O O O O Hf O O O O Hf Hf O Hf Hf Hf O O Hf O Hf O O Hf Hf Hf O Hf O Hf Hf O Hf O O O O O O O O O O O O Hf O O Hf O O Hf Hf O O O C Ca O O O O O O Ca O C O O Ca C O Ca O C", "tags": "00111101010010011110101010000111100000111001111110000100010111100000100121211221211121122222111212121221122221222221121211111112212111122221121211111111111111111111", "positions_angstrom": [[3.792, 8.636, 7.466], [7.759, 6.128, 5.733], [9.938, 0.945, 9.143], [5.451, 9.448, 12.046], [10.46, 8.714, 8.686], [1.872, 9.798, 10.709], [2.529, 9.743, 5.537], [4.036, 5.281, 9.667], [0.84, 8.974, 7.34], [9.659, 7.314, 8.826], [9.82, 1.981, 7.869], [0.315, 0.647, 5.849], [0.976, 8.707, 9.921], [5.934, 2.507, 5.443], [5.158, 8.145, 8.207], [5.864, 0.463, 11.59], [8.038, 3.408, 11.674], [3.159, 1.171, 8.906], [4.69, 1.517, 12.042], [5.305, 6.587, 7.825], [0.948, 1.177, 12.911], [7.894, 6.068, 7.344], [4.773, 5.332, 11.104], [7.062, 10.428, 5.397], [6.495, 3.054, 9.514], [6.581, 5.103, 5.285], [7.075, 1.338, 7.595], [5.059, 8.904, 5.16], [7.426, 7.683, 5.324], [5.112, 8.252, 9.799], [2.94, 8.646, 11.465], [6.185, 0.524, 10.025], [7.412, 4.132, 10.325], [0.003, 4.905, 5.872], [1.467, 10.311, 6.622], [2.9, 5.617, 5.666], [6.392, 8.9, 7.465], [5.436, 4.038, 5.75], [4.152, 4.044, 11.888], [4.582, 6.762, 11.921], [8.781, 1.48, 10.163], [0.161, 3.307, 5.719], [8.515, 2.015, 5.546], [6.378, 5.228, 10.923], [1.312, 10.325, 12.142], [0.831, 0.784, 9.911], [3.149, 2.458, 9.972], [8.577, 1.866, 11.686], [6.094, 1.619, 8.819], [7.073, 1.446, 5.976], [10.377, 5.223, 7.471], [4.625, 1.343, 8.174], [3.629, 8.592, 5.83], [8.596, 4.897, 9.522], [6.535, 8.962, 5.826], [9.963, 1.967, 6.249], [4.356, 5.309, 8.09], [2.211, 2.276, 12.547], [9.2, 5.596, 5.151], [3.489, 2.578, 11.556], [3.189, 10.412, 9.912], [4.471, 8.325, 11.28], [9.409, 9.95, 8.721], [1.372, 5.433, 5.198], [4.016, 4.548, 5.079], [2.956, 5.472, 7.292], [5.168, 4.098, 7.366], [2.117, 0.875, 7.695], [9.907, 1.698, 12.565], [3.246, 7.139, 5.258], [9.157, 5.873, 8.324], [7.27, 1.004, 12.36], [4.909, 8.61, 22.67], [1.269, 7.465, 18.621], [1.411, 11.424, 22.626], [6.645, 11.555, 18.462], [5.489, 8.287, 15.183], [1.411, 4.804, 21.136], [4.911, 10.056, 21.148], [10.032, 5.183, 16.892], [6.663, 6.219, 20.654], [3.215, 6.554, 18.543], [6.422, 6.441, 14.394], [3.216, 8.591, 18.293], [4.91, 4.803, 21.138], [8.377, 3.646, 15.299], [8.201, 7.524, 18.407], [6.663, 11.469, 20.664], [1.41, 6.169, 22.61], [8.408, 11.423, 22.625], [8.413, 6.17, 22.611], [3.161, 6.218, 20.655], [8.442, 5.011, 18.995], [2.391, 5.271, 13.689], [3.325, 11.59, 18.548], [8.408, 3.366, 22.666], [10.17, 7.85, 16.813], [8.408, 8.61, 22.669], [1.472, 3.852, 15.124], [6.66, 7.465, 22.24], [4.661, 9.122, 16.988], [4.909, 3.364, 22.669], [1.411, 10.057, 21.151], [1.383, 4.119, 17.139], [8.432, 3.626, 17.252], [3.161, 3.689, 20.853], [10.161, 8.943, 20.859], [8.41, 10.056, 21.149], [10.159, 11.469, 20.669], [6.636, 6.18, 18.584], [6.66, 8.942, 20.858], [3.16, 11.47, 20.666], [10.16, 7.464, 22.241], [10.159, 2.222, 22.25], [3.16, 7.465, 22.24], [1.446, 10.604, 18.904], [10.034, 6.466, 18.429], [1.41, 3.366, 22.665], [10.059, 11.553, 18.565], [6.66, 2.218, 22.247], [4.979, 2.309, 18.673], [8.497, 9.074, 17.147], [10.138, 10.303, 17.015], [4.94, 10.294, 18.965], [1.423, 5.029, 18.963], [2.78, 8.256, 15.883], [2.811, 2.726, 17.443], [10.16, 3.69, 20.855], [4.914, 11.422, 22.622], [6.622, 10.018, 17.033], [4.912, 6.169, 22.611], [5.228, 7.344, 17.823], [3.396, 10.723, 16.739], [8.351, 2.183, 18.762], [1.462, 8.956, 17.188], [10.161, 6.218, 20.653], [6.659, 3.69, 20.854], [8.409, 4.805, 21.136], [3.161, 8.944, 20.858], [4.85, 5.114, 19.048], [4.899, 3.714, 17.155], [3.16, 2.22, 22.248], [8.426, 10.186, 18.96], [1.41, 8.61, 22.67], [6.653, 4.901, 17.079], [1.334, 4.779, 14.154], [8.842, 5.722, 14.76], [3.237, 5.347, 16.898], [4.744, 3.147, 15.325], [8.405, 10.682, 14.945], [6.723, 2.344, 16.895], [10.488, 2.7, 17.542], [7.692, 7.85, 15.541], [6.762, 2.389, 14.601], [1.0, 4.797, 10.832], [6.528, 7.517, 15.029], [10.674, 5.094, 13.8], [0.624, 6.883, 11.814], [3.774, 6.695, 14.534], [0.819, 5.84, 11.336], [1.036, 0.936, 14.463], [2.841, 1.912, 15.07], [9.376, 9.194, 13.44], [8.922, 9.957, 14.178]]}, "run_times": ["melt and quench of 2 cells with the learned potential PET-MAD, 64 runs (164 atoms): 2,156 to 4,932 s each on 4 vCPUs (AMD EPYC, Intel Xeon).", "r²SCAN relaxation, 125 runs (164 atoms): 141 to 1,114 s each on 16 vCPUs (AMD EPYC, Intel Xeon).", "HSE06 single point, 4 runs (164 atoms): 451 to 696 s each on 16 vCPUs (AMD EPYC)."]}